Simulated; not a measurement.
{"formula": "TiTaN2", "space_group": "P4/mmm", "property": "orbital make-up of the electronic states", "method": {"name": "r²SCAN, with Löwdin's projections of the states", "program": "our DFT code", "known_error": "In our tests on 61 crystals, our DFT code and VASP agreed within 0.05 eV on a centre and 1 point on a share nine times in ten, but another choice of orbitals often changes a share by 10 to 60% of itself, and typically moves a centre by 0.1 eV, or by 0.3 for an early metal's d and 0.7 for a metal's p."}, "notes": ["Our DFT code projects the states on free atoms' orbitals, made orthogonal by Löwdin's method, and our own script averages over energy, so counts and shares are approximate.", "A shell's centre is the mean energy of the middle 80% of its filled states, over all its element's atoms, and its marks are the means around their 10% and 90% points. Its count includes its share of the bonds, so a formally empty shell has one too.", "What a shell has below the lowest energy that is counted, as in the 2s bands of N, O and F, is left out, so its count can be short.", "Energies are from the Fermi level, and states are counted down to −12 eV. A shell may have gaps between its marks, so its centre is a mean and needn't be a level. Weight in a distant band can pull a mark far out, and the centre too.", "Densities of states are of both spins, and are converged to about 5%, except beside narrow peaks and in dips. Those at the Fermi level are averaged over about 0.1 eV, so beside a steep edge they take in its tail.", "The rest of the states lies in shells that aren't named, such as most elements' outer s, or in no orbital, as between the atoms. Most metals' empty p shells aren't projected on, so their neighbours' counts and shares take in part of that weight.", "These states are calculated without spin–orbit coupling, which would split Ta 5d."], "values": {"filled_shells": {"Ti 3d": {"electrons_per_atom": 2.6, "centre_eV": -3.75, "lower_mark_eV": -7.3, "upper_mark_eV": -0.3}, "Ta 5d": {"electrons_per_atom": 3.2, "centre_eV": -5.1, "lower_mark_eV": -8.3, "upper_mark_eV": -0.7}, "N 2p": {"electrons_per_atom": 4.2, "centre_eV": -6.39, "lower_mark_eV": -8.3, "upper_mark_eV": -3.9}}, "states_at_the_fermi_level_per_eV_per_atom": 0.42, "mean_states_per_eV_per_atom_in_ranges_from_the_fermi_level": {"−1.5 to 0 eV": 0.32, "−0.3 to 0 eV": 0.41, "0 to 0.3 eV": 0.48, "0 to 1.5 eV": 0.63}, "shares_at_the_fermi_level_percent": {"Ti 3d": 51, "Ta 5d": 31, "N 2p": 14, "the rest": 3}, "states_at_the_fermi_level_per_eV_per_atom_of_its_element": {"Ti 3d": 0.86, "Ta 5d": 0.52, "N 2p": 0.12}}, "structure": {"cell": {"a": 3.061, "c": 4.31}, "sites": [["Ti", "1a", 0, 0, 0], ["Ta", "1d", 0.5, 0.5, 0.5], ["N", "1b", 0, 0, 0.5], ["N", "1c", 0.5, 0.5, 0]], "relaxed_in": "r²SCAN", "starting_structure": "an ordered model of a disordered alloy, made by putting other elements into a structure from the Materials Project or the Crystallography Open Database and relaxing it with the learned potential PET-OMat"}, "ground_state": {"method": "r²SCAN", "program": "our DFT code", "energy_above_hull_meV_per_atom": 154, "magnetic_order": "none"}, "notes_on_the_results": {"notes": ["Within 1.5 eV of the Fermi level the density of states, per eV and atom and averaged over about 0.1 eV, is highest (0.96) at the upper end of that range. Within 1.5 eV of the Fermi level it is lowest (0.22) at the lower end of that range."]}, "run_times": {"this_property": ["Our DFT code, r²SCAN single point with density of states (4 atoms, 1,152 k-points, 6,615-point k-mesh for the density of states): 10 s on 4 vCPUs (AMD EPYC)."]}}